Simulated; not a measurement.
{"material": "amorphous La₇₃Sr₂₇ oxide", "family": "amorphous high-κ oxides", "design": {"base": "La", "second": "Sr", "second_percent": 27, "third": null, "third_percent": 0, "fourth": null, "fourth_percent": 0, "nitrogen": 0}, "nominal_atomic_percent": {"La": 30.87, "O": 57.72, "Sr": 11.42}, "method": "One cell of this glass, which learned potentials quenched from the melt and DFT then relaxed. One cell's values scatter about the glass's. Springs kept the hot anions from pairing. So fast a quench leaves more disorder than a real glass has, and the composition may really crystallise or unmix. VASP then calculated the cells in r²SCAN+rVV10 at one k-point, without spin. A cell counts as relaxed if no force is over 0.15 eV/Å. A learned potential proposes how the ions follow a strain or a field, and directions in which it slides are pinned. That can leave one cell's modulus a fifth too high. The moduli are Voigt's averages, an upper bound. Neighbours are counted within 1.32 times the cation's usual distance to its three nearest anions, and their means are over the cations. The mean bond length averages each kind of bond's median. The formation energy is from the elements' crystals and molecules, whose runs had their own cutoff and k-meshes, with no correction. The electrons' responses are plain r²SCAN's. The spectrum is of independent electrons on a finer mesh, with the empty bands raised by HSE06's shift. Tauc's line is fitted where α is 30,000 to 200,000 per cm, and no gap is given where it ends well below the cells' lowest transitions. The index is at 633 nm, from ε∞ in a finite field, with that spectrum's dispersion.", "check_against_measurements": {"summary": "Against measurements on dense films and bulk glasses of oxides and oxynitrides, this method's mean error, and its root-mean-square error in a change, were: density 1% low and 5% (45 cases); Young's modulus 18% low and 21% (29 cases); index 1% high and 3% (34 cases); dielectric constant κ 3% low and 37% (76 cases); Tauc gap 13% low and 23% (31 cases, and 1 with no value). Over amorphous materials of all sorts, they were 1% high and 2% for 50 bond lengths, and 1% high and 13% for 53 coordination numbers. No formation energy or thermal conductivity was compared.", "properties": {"density": {"bar": "met", "least_change_taken_as_resolved": "12%"}, "Young's modulus": {"bar": "missed, with an error in a change of 21% (23% among films), against a bar of 11% and 64% for predicting no change", "least_change_taken_as_resolved": "26%"}, "refractive index": {"bar": "missed, with an error in a change of 4.1% among films, against a bar of 3.5% and 19% for predicting no change", "least_change_taken_as_resolved": "7%"}, "dielectric constant κ": {"bar": "missed, with an error in a change of 37% (45% among films), against a bar of 15% and 90% for predicting no change", "least_change_taken_as_resolved": "57%"}, "Tauc gap": {"bar": "missed, with an error in a change of 23%, against a bar of 9% and 39% for predicting no change", "least_change_taken_as_resolved": "26%"}, "mean bond length": {"bar": "missed, with an error in a change of 2.7% among films, against a bar of 2% and 22% for predicting no change", "least_change_taken_as_resolved": "4%"}, "mean coordination number": {"bar": "missed, with an error in a change of 13% (15% among films), against a bar of 10% and 69% for predicting no change", "least_change_taken_as_resolved": "17%"}}}, "known_limit": "In the comparison with measurements, five of nine films with much La or Zr had a calculated κ of 1.6 to 1.8 times the measured one, though two of LaLuO₃ had a third too little. So a rise in κ that comes from adding either may not be real.", "atoms_in_the_cell": {"La": 30, "O": 56, "Sr": 11}, "density_g_per_cm3": 5.837, "youngs_modulus_gpa": 67.841, "mean_coordination": 6.098, "mean_bond_length_angstrom": 2.487, "formation_energy_ev_per_atom": -3.446, "bulk_modulus_gpa": 68.046, "shear_modulus_gpa": 25.431, "failures": [], "structure_from_the_learned_potential": {"cubic_cell_side_angstrom": 12.041, "positions_angstrom": {"La": [[8.367, 11.509, 5.976], [0.939, 4.308, 6.622], [1.947, 5.54, 0.424], [10.795, 3.447, 11.281], [4.447, 10.064, 6.183], [11.72, 8.688, 0.621], [4.269, 1.919, 11.713], [9.814, 5.442, 6.078], [5.395, 10.298, 0.031], [10.81, 8.563, 4.188], [8.262, 6.135, 2.573], [10.109, 12.025, 2.494], [7.378, 8.087, 5.747], [2.039, 10.433, 2.991], [1.775, 6.486, 3.75], [0.054, 6.678, 9.402], [5.066, 8.277, 3.129], [5.376, 6.318, 11.961], [2.841, 0.375, 8.544], [4.328, 5.779, 6.518], [5.016, 4.376, 3.145], [10.889, 3.625, 2.952], [9.669, 2.18, 8.14], [6.331, 3.508, 8.484], [8.45, 8.439, 11.954], [8.89, 0.12, 11.117], [5.77, 0.434, 2.879], [11.523, 11.231, 8.308], [6.352, 11.775, 8.806], [0.395, 0.316, 11.835]], "O": [[9.093, 7.066, 4.531], [6.789, 9.974, 7.547], [10.115, 7.469, 10.547], [5.531, 3.825, 6.412], [8.464, 6.982, 7.488], [6.522, 4.849, 1.453], [7.484, 1.35, 7.488], [0.694, 8.168, 2.603], [5.705, 2.248, 4.122], [1.192, 7.483, 11.319], [4.693, 0.127, 7.144], [5.042, 5.483, 8.727], [4.474, 8.372, 11.182], [3.798, 4.478, 11.594], [3.731, 6.348, 2.144], [2.924, 4.534, 4.859], [2.682, 0.455, 4.035], [0.044, 6.809, 5.339], [4.388, 10.466, 2.151], [9.789, 8.068, 1.922], [10.384, 0.609, 6.573], [4.427, 2.382, 1.874], [0.923, 4.644, 2.322], [9.456, 9.582, 6.009], [1.169, 11.497, 9.905], [10.227, 10.729, 0.282], [9.962, 1.643, 0.725], [11.809, 1.491, 2.888], [7.391, 10.22, 10.79], [6.612, 0.667, 0.592], [2.067, 2.479, 7.454], [1.299, 10.427, 0.718], [1.313, 11.288, 6.951], [3.458, 9.509, 8.206], [9.722, 4.551, 1.014], [11.776, 8.899, 8.431], [6.262, 9.952, 4.57], [4.359, 11.638, 10.482], [7.165, 6.961, 10.665], [8.879, 4.331, 3.943], [0.697, 4.669, 10.74], [9.079, 11.536, 8.904], [6.564, 8.061, 1.319], [8.449, 3.985, 7.307], [11.057, 4.845, 8.23], [8.245, 0.528, 3.821], [2.0, 1.831, 0.141], [11.36, 3.544, 5.281], [8.541, 3.196, 10.294], [10.948, 1.336, 10.085], [6.186, 6.396, 4.06], [2.043, 6.09, 7.781], [5.187, 7.828, 6.521], [4.577, 2.283, 9.382], [2.946, 8.681, 4.54], [11.668, 10.763, 3.703]], "Sr": [[5.532, 8.038, 8.958], [2.094, 2.32, 2.54], [7.791, 2.985, 0.692], [9.166, 9.009, 8.534], [2.446, 9.454, 10.455], [3.928, 2.056, 5.746], [8.723, 5.651, 9.441], [2.912, 4.201, 9.376], [7.626, 2.77, 5.28], [0.384, 0.717, 5.212], [1.557, 8.588, 6.859]]}}, "structure_relaxed_by_dft": {"cubic_cell_side_angstrom": 11.969, "positions_angstrom": {"La": [[8.304, 11.457, 5.927], [0.925, 4.249, 6.591], [1.93, 5.527, 0.444], [10.674, 3.497, 11.16], [4.4, 10.058, 6.108], [11.648, 8.662, 0.62], [4.3, 1.884, 11.667], [9.759, 5.398, 6.01], [5.365, 10.216, 0.034], [10.762, 8.503, 4.181], [8.242, 6.115, 2.513], [10.073, 11.904, 2.458], [7.343, 8.06, 5.695], [2.028, 10.383, 2.983], [1.761, 6.407, 3.764], [0.038, 6.631, 9.346], [5.007, 8.204, 3.114], [5.344, 6.266, 11.856], [2.816, 0.362, 8.503], [4.288, 5.749, 6.512], [5.04, 4.354, 3.177], [10.813, 3.514, 2.87], [9.643, 2.187, 8.072], [6.3, 3.464, 8.415], [8.393, 8.412, 11.862], [8.796, 0.172, 11.047], [5.799, 0.315, 2.936], [11.446, 11.158, 8.251], [6.312, 11.723, 8.763], [0.38, 0.401, 11.806]], "O": [[9.047, 7.01, 4.498], [6.748, 9.919, 7.49], [10.038, 7.38, 10.475], [5.501, 3.842, 6.324], [8.411, 6.955, 7.423], [6.499, 4.845, 1.436], [7.438, 1.355, 7.407], [0.689, 8.063, 2.576], [5.697, 2.141, 4.136], [1.173, 7.445, 11.238], [4.674, 0.141, 7.1], [5.026, 5.452, 8.707], [4.408, 8.302, 11.123], [3.77, 4.467, 11.527], [3.718, 6.28, 2.202], [2.877, 4.443, 4.844], [2.738, 0.425, 4.06], [0.028, 6.736, 5.36], [4.347, 10.371, 2.147], [9.717, 8.111, 1.933], [10.321, 0.636, 6.502], [4.491, 2.42, 1.865], [0.89, 4.602, 2.324], [9.393, 9.526, 5.978], [1.128, 11.453, 9.86], [10.138, 10.681, 0.234], [9.915, 1.683, 0.772], [11.857, 1.407, 2.773], [7.33, 10.147, 10.66], [6.603, 0.574, 0.562], [2.041, 2.438, 7.412], [1.246, 10.411, 0.74], [1.313, 11.187, 6.885], [3.448, 9.487, 8.17], [9.64, 4.572, 0.991], [11.702, 8.848, 8.397], [6.241, 10.046, 4.512], [4.327, 11.545, 10.427], [7.116, 6.964, 10.569], [8.824, 4.284, 3.868], [0.695, 4.631, 10.696], [9.032, 11.498, 8.834], [6.517, 8.036, 1.302], [8.382, 3.986, 7.258], [10.956, 4.738, 8.233], [8.229, 0.537, 3.741], [2.072, 1.81, 0.183], [11.286, 3.458, 5.227], [8.355, 3.086, 10.237], [10.877, 1.393, 10.037], [6.172, 6.371, 4.029], [2.029, 6.04, 7.732], [5.128, 7.813, 6.415], [4.536, 2.249, 9.313], [2.895, 8.633, 4.499], [11.605, 10.683, 3.722]], "Sr": [[5.475, 8.035, 8.889], [2.164, 2.338, 2.571], [7.715, 2.927, 0.783], [9.072, 8.972, 8.514], [2.416, 9.427, 10.412], [3.922, 2.036, 5.726], [8.607, 5.61, 9.359], [2.889, 4.149, 9.34], [7.611, 2.74, 5.236], [0.389, 0.729, 5.176], [1.547, 8.548, 6.826]]}}, "run_times": ["melt and quench on the learned potential PET-MAD-S 1.6 (with VASP's single points, to correct its pressure), 6 runs (97 to 99 atoms): 5,028 to 6,441 s each on 4 vCPUs (AMD EPYC, Intel Xeon).", "r²SCAN+rVV10 relaxation in VASP, 6 runs (97 to 99 atoms): 794 to 2,206 s each on 16 vCPUs (AMD EPYC, Intel Xeon).", "r²SCAN response to a field in VASP, 4 runs (97 atoms): 3,451 to 4,556 s each on 16 vCPUs (AMD EPYC).", "r²SCAN response to a field in VASP (again, by damped steps, as the Born charges had missed their sum rule) (97 atoms): 3,034 s on 16 vCPUs (AMD EPYC).", "r²SCAN+rVV10 force constants in VASP, 4 runs (97 atoms): 781 to 1,081 s each on 16 vCPUs (AMD EPYC).", "r²SCAN+rVV10 elastic constants in VASP, 6 runs (97 to 99 atoms): 1,449 to 4,034 s each on 16 vCPUs (AMD EPYC, Intel Xeon).", "HSE06 levels in VASP, 4 runs (97 atoms): 398 to 603 s each on 16 vCPUs (AMD EPYC, Intel Xeon).", "r²SCAN optical spectrum in VASP, 4 runs (97 atoms): 1,466 to 1,970 s each on 16 vCPUs (AMD EPYC, Intel Xeon)."]}